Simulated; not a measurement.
{"formula": "YPt4CuAl2", "space_group": "R-3m", "property": "optical response and colour of a metal", "method": {"name": "r²SCAN", "program": "dft", "known_error": "In our tests on 21 metals, its reflectance near 633 nm missed the measured one by 4 percentage points in the median, but by 19 to 28 in copper, TiN and AuAl₂, and in an earlier test by 38 in VN."}, "notes": ["The spectrum is that of independent particles, without local fields or spin–orbit coupling. The free electrons' damping isn't calculated, but taken as 0.1 eV. The transitions between bands are smeared by 0.1 eV, and their lifetimes, which would smooth peaks and dips, are left out.", "A reflectance is a flat surface's at normal incidence, and the colour is that of its mirror reflection in daylight. They and ε are means over polarisations. The film is free-standing and has that mean ε, and the sunlight is AM1.5G. The sphere is far smaller than the wavelength, and a value for a range is a mean over photon energy.", "The lowest plasmon is taken as the first energy at which ε₁ rises through zero with an ε₂ under 2, or under 5 if that zero is sharp. The strongest peak of energy loss can lie far higher. Over 8 eV ε₁ often grazes zero, so the plasmon can be many eV wide, and another zero could have counted. Its energy hasn't been tested against measurement."], "structure": {"cell": {"a": 4.229, "c": 25.605}, "sites": [["Y", "3a", 0, 0, 0], ["Pt", "6c", 0, 0, 0.1322], ["Pt", "6c", 0, 0, 0.4021], ["Cu", "3b", 0, 0, 0.5], ["Al", "6c", 0, 0, 0.2377]], "relaxed_in": "r²SCAN", "starting_structure": "a calculated one from the Alexandria database"}, "values": {"unscreened_plasma_energy_of_free_electrons_eV": 4.9, "least_unscreened_plasma_energy_over_polarisations_eV": 3.2, "polarisation_of_plasmon_and_onset": "across c", "lowest_plasmon_eV": 17.35, "interband_onset_eV": null, "reflectance_percent": {"450 nm": 53, "550 nm": 65, "633 nm": 66, "650 nm": 67}, "permittivity_at_633_nm": {"ε1": -9.2, "ε2": 21}, "interband_ε2": {"0.5 eV": 60, "0.75 eV": 44, "1 eV": 42, "1.25 eV": 29, "1.5 eV": 28, "2 eV": 20, "3 eV": 10, "5 eV": 6.9}, "plasmonic_quality_−ε1/ε2_at_633_nm": 0.44, "colour_CIELAB": {"L*": 84, "a*": -1, "b*": 10, "C*": 10}, "sunlight_absorbed_by_an_opaque_piece_percent": 35, "daylight_through_a_10_nm_film_percent": 25, "width_of_hyperbolic_range_eV": 0.0, "absorption_of_a_small_sphere_in_water_um2_per_um3": {"400 to 700 nm": 20, "700 to 1350 nm": 4.0}, "mean_interband_ε2_from_800_to_2500_nm": 39}, "ground_state": {"method": "r²SCAN", "program": "dft", "energy_above_hull_meV_per_atom": 92, "magnetic_order": "none"}, "notes_on_the_results": {"notes": ["The free electrons' plasma energy is 4.90 eV (5.6 across c and 3.2 along c). The plasmon is given for light polarised across c, where the crystal conducts best. That polarisation's ε₁ first rises through zero at 4.13 eV, but with an ε₂ of 6.4 that is too damped to count as a plasmon. The lowest zero that is sharp, or has little loss, is the plasmon at 17.35 eV.", "Up to 8 eV, the mean ε₂ of the transitions between bands has a local peak of 7.3 at 4.7 eV. For light polarised across c, the ε₂ of the transitions between bands is already over 1 at 0.3 eV, the lowest energy that is looked at, so no onset is given. A clear window, in which it stays under 1 just above the plasmon, is looked for only where the plasmon lies under 5 eV.", "At 633 nm, depending on the polarisation, it reflects 68% across c and 62% along c, a contrast of 6 points.", "Between 0.5 and 5 eV, a small sphere of it in water absorbs with its most prominent peak at 4.20 eV, where its cross-section for each volume is 70 μm² per μm³ and ε is −2.9 + 4.2i for the polarisation that absorbs most. The sphere's plasmon needs ε₁ near −3.5 and a small ε₂.", "From 0.43 eV to 1.82 eV, ε₁ is negative for one polarisation and positive for another, and that is the widest of several such stretches. But to count as hyperbolic it has to be larger in size than ε₂ in both, and no such range is 0.05 eV wide. Within that stretch it comes nearest at 1.36 eV, where ε is −16 + 30i across c and 10 + 30i along c."]}, "run_times": {"this_property": ["r²SCAN single point with independent-particle optics (8 atoms, 500 k-points, 121 bands, k·p interpolation between the k-points): 97 s on 4 vCPUs (Intel Xeon)."]}}